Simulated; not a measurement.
{"formula": "Y2NbRu2", "space_group": "Immm", "property": "surface energy and work function", "of": {"face": "(0 0 1)", "termination": "Y, with NbRu2 at 1.89 Å beneath it as cut"}, "method": {"name": "r²SCAN on a slab", "program": "dft", "known_error": "In our r²SCAN tests, work functions were 0.2 eV too low on average and up to 0.7 (37 faces of 16 crystals), and five elements' mean surface energies within 21% of measurement; compounds' are untested."}, "notes": ["The surface stress is rough: in our test on one face of a metal, it went from 0.8 to 1.9 N/m with the mesh and the thickness.", "The cut breaks 17.5 Y–Nb (3.36 Å), 17.5 Y–Ru (3.15 Å) and 17.5 Y–Y (3.60 Å) bonds per nm², for the two new faces together.", "The slab is bare and stoichiometric. A learned potential (PET-OMat) chose its cut and starting positions, from which r²SCAN relaxed it. A reconstruction may have been missed, and no other thickness was tried."], "values": {"surface_energy_J_per_m2": 1.51, "work_function_eV": 2.3, "tensile_surface_stress_averaged_over_directions_N_per_m": 1.0, "outer_atoms_move_out_from_slab_middle_A": {"Y": -0.24}}, "structure": {"cell": {"a": 3.926, "b": 5.806, "c": 9.243}, "sites": [["Y", "4i", 0, 0, 0.295], ["Nb", "2b", 0, 0.5, 0.5], ["Ru", "4g", 0, 0.2732, 0]], "relaxed_in": "r²SCAN", "starting_structure": "a calculated one from the Alexandria database", "slab": {"atoms": 15, "thickness_A": 13.9, "surface_cell": {"a": 3.93, "b": 5.81, "gamma": 90.0}}}, "ground_state": {"method": "r²SCAN", "program": "dft", "energy_above_hull_meV_per_atom": 11, "magnetic_order": "none"}, "run_times": {"this_property": ["The learned potential PET-OMat, first guess at the structure, which DFT may not use (5 atoms): 9 s on 4 vCPUs (AMD EPYC).", "The learned potential PET-OMat, screening and relaxations of candidate slabs, 3 runs (at most 112 atoms): from 21 s (1 face) to 2.1 min (12 faces) on 16 vCPUs, summing to 3.1 min.", "r²SCAN relaxation in a fixed cell, 4 runs (cell with vacuum): from 31 s (15 atoms, 70 k-points, 6 steps) to 2.7 min (40 atoms, 28 k-points, 6 steps) on 16 vCPUs (Intel Xeon), summing to 5.6 min.", "r²SCAN single point, 6 runs: from 11 s (5 atoms, 14×14×14 k-mesh) to 2.6 min (40 atoms, 60 k-points, cell with vacuum) on 16 vCPUs (Intel Xeon), summing to 4.9 min.", "r²SCAN single point, 2 runs (5 atoms): 93 s (1,800 k-points) and 3.2 min (2,100 k-points) on 4 vCPUs (Intel Xeon).", "Together these used 3.9 vCPU-hours.", "These runs were for 4 cuts of its faces together."]}}